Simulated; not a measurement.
{"formula": "Mn3As2", "space_group": "Cmc2_1", "property": "orbital make-up of the electronic states", "method": {"name": "r²SCAN, with Löwdin's projections of the states", "program": "our DFT code", "known_error": "In our tests on 61 crystals, our DFT code and VASP agreed within 0.05 eV on a centre and 1 point on a share nine times in ten, but another choice of orbitals often changes a share by 10 to 60% of itself, and typically moves a centre by 0.1 eV, or by 0.3 for an early metal's d and 0.7 for a metal's p."}, "notes": ["Our DFT code projects the states on free atoms' orbitals, made orthogonal by Löwdin's method, and our own script averages over energy, so counts and shares are approximate.", "A shell's centre is the mean energy of the middle 80% of its filled states, over all its element's atoms, and its marks are the means around their 10% and 90% points. Its count includes its share of the bonds, so a formally empty shell has one too.", "Energies are from the Fermi level, and states are counted down to −12 eV, or −17 for As 4s and As 4p. A shell may have gaps between its marks, so its centre is a mean and needn't be a level. Weight in a distant band can pull a mark far out, and the centre too.", "Densities of states are of both spins, and are converged to about 5%, except beside narrow peaks and in dips. Those at the Fermi level are averaged over about 0.1 eV, so beside a steep edge they take in its tail.", "The rest of the states lies in shells that aren't named, such as most elements' outer s, or in no orbital, as between the atoms. Most metals' empty p shells aren't projected on, so their neighbours' counts and shares take in part of that weight.", "The remaining notes are on the crystal's structure and ground state.", "r²SCAN can give a metal moments that are too large, or that the real one lacks, and can choose the wrong order.", "r²SCAN's large moments on Mn made several metals' volumes over 5% too large in our tests."], "caution": "The crystal's structure or ground state is in some doubt; see the notes after the results.", "structure": {"cell": {"a": 3.764, "b": 13.748, "c": 13.254}, "sites": [["Mn", "4a", 0, 0.0321, 0], ["Mn", "4a", 0, 0.1004, 0.3307], ["Mn", "4a", 0, 0.1765, 0.5823], ["Mn", "4a", 0, 0.2316, 0.8727], ["Mn", "4a", 0, 0.3743, 0.6699], ["Mn", "4a", 0, 0.428, 0.3052], ["As", "4a", 0, 0.0102, 0.6868], ["As", "4a", 0, 0.2526, 0.2254], ["As", "4a", 0, 0.3399, 0.4846], ["As", "4a", 0, 0.4004, 0.9553]], "relaxed_in": "r²SCAN", "starting_structure": "a calculated one from the Materials Project"}, "values": {"filled_shells": {"Mn 3d": {"electrons_per_atom": 5.5, "centre_eV": -3.56, "lower_mark_eV": -5.0, "upper_mark_eV": -1.6}, "As 4s": {"electrons_per_atom": 1.7, "centre_eV": -11.81, "lower_mark_eV": -12.7, "upper_mark_eV": -7.5}, "As 4p": {"electrons_per_atom": 4.3, "centre_eV": -3.84, "lower_mark_eV": -6.1, "upper_mark_eV": -1.2}}, "states_at_the_fermi_level_per_eV_per_atom": 0.22, "mean_states_per_eV_per_atom_in_ranges_from_the_fermi_level": {"−1.5 to 0 eV": 0.39, "−0.3 to 0 eV": 0.14, "0 to 0.3 eV": 0.36, "0 to 1.5 eV": 0.78}, "shares_at_the_fermi_level_percent": {"Mn 3d": 66, "As 4p": 14, "As 4s": 1, "the rest": 19}, "states_at_the_fermi_level_per_eV_per_atom_of_its_element": {"Mn 3d": 0.24, "As 4s": 0.004, "As 4p": 0.073}}, "ground_state": {"method": "r²SCAN", "program": "our DFT code", "energy_above_hull_meV_per_atom": 29, "magnetic_order": "antiferromagnetic"}, "notes_on_the_results": {"notes": ["Within 1.5 eV of the Fermi level the density of states, per eV and atom and averaged over about 0.1 eV, is highest (1.29) at +1.40 eV. Within 1.5 eV of the Fermi level it is lowest (0.11) at −0.15 eV.", "The remaining notes are on the crystal's structure and ground state.", "The crystal lies 29 meV per atom above another structure of this formula, one from our own calculations in space group Ibam."]}, "run_times": {"this_property": ["Our DFT code, r²SCAN single point with density of states (40 atoms, 90 k-points, 450-point k-mesh for the density of states, spin-polarised): 22 min on 16 vCPUs (AMD EPYC)."]}}